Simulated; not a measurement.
{"formula": "SmBO3", "space_group": "P-1", "property": "point defect", "of": {"defect": "Ge on B's site", "site": ["B", "2i", 0.0228, 0.7861, 0.2405]}, "method": {"name": "r²SCAN supercell at one k-point, searched from several starting structures in PBEsol, corrected for its size, and set against HSE06's band edges", "program": "VASP 6.6.1, with our DFT code for the band edges and the permittivity, and pydefect 0.10.1 for the correction"}, "notes": ["Aligned by the mean electrostatic potential, HSE06's valence-band top lies 0.81 eV below r²SCAN's, and its conduction-band bottom 0.34 eV above r²SCAN's, whose gap is 5.82 eV with the supercell's settings. The 4f electrons of Sm are held in the core, so any band edge, level or trapping that they would bring is left out. Unless it is said below, a deep level stays put while those edges move, so its depth changes by that edge's shift.", "The remaining notes are on the crystal's structure and ground state.", "A measured crystal that otherwise matches it is reported with a distortion to a lower symmetry, which the calculated one lacks.", "A real form can lie above another if it is made at high pressure or temperature. DFT can also misrank two forms, as r²SCAN puts rutile above anatase, and hcp Co above bcc.", "Sm is calculated as trivalent, with its 4f electrons held in the core, so their moment and levels are left out. Its PAW file is pslibrary's, regenerated with an added f projector that was set by agreement with VASP.", "Sm's empty 4f level may really lie below the conduction band, and narrow the gap.", "The gap in r²SCAN is usually too narrow, unless a real 4f level lies inside it."], "caution": "Some of these results are doubtful; see the notes after them.", "structure": {"cell": {"a": 6.234, "b": 6.487, "c": 6.492, "alpha": 93.09, "beta": 107.91, "gamma": 107.44}, "sites": [["Sm", "2i", 0.0589, 0.3455, 0.271], ["Sm", "2i", 0.4377, 0.2178, 0.8133], ["B", "2i", 0.0228, 0.7861, 0.2405], ["B", "2i", 0.4905, 0.2712, 0.2763], ["O", "2i", 0.0304, 0.0261, 0.7706], ["O", "2i", 0.0891, 0.3636, 0.6464], ["O", "2i", 0.1499, 0.717, 0.1281], ["O", "2i", 0.3752, 0.3845, 0.1279], ["O", "2i", 0.3781, 0.8343, 0.7971], ["O", "2i", 0.4541, 0.2661, 0.4708]], "relaxed_in": "r²SCAN", "starting_structure": "a measured one from the Crystallography Open Database"}, "values": {"host_band_gap_eV": 6.97, "stable_charges": [1, -1], "further_charges_may_be_stable": true, "transition_levels": [{"charges": "+1/-1", "above_valence_band_eV": 3.3, "below_conduction_band_eV": 3.67}], "formation_energy_with_fermi_level_at_valence_band_top_eV": {"+1": -1.9, "0": 1.73, "-1": 4.69}, "formation_energy_with_fermi_level_in_mid_gap_eV": 1.21, "growth_for_these_energies": {"favours_the_defect": "most", "chemical_potentials_from_elements_at_0_K_eV": {"Ge": 0.0, "B": -2.68}, "in_equilibrium_with": ["elemental Ge", "solid Sm₂GeO₅ (structure by analogy)", "solid Sm₂Ge₂O₇ from the Materials Project"]}, "capture_of_a_carrier": {"charge_before": 0, "captures": "hole", "zero_phonon_line_eV": 3.63, "relaxation_energy_eV": 2.27, "mean_phonon_energy_meV": 41, "huang_rhys_factor": 54.9, "classical_barrier_to_nonradiative_capture_eV": 0.21, "emission_peak_if_radiative_eV": 1.36, "emission_width_at_300_K_eV": 0.89}}, "ground_state": {"method": "r²SCAN", "program": "our DFT code", "energy_above_hull_meV_per_atom": 10, "magnetic_order_without_4f_moments": "none"}, "notes_on_the_results": {"notes": ["Charges from +1 to −3 were calculated, in a supercell of 100 atoms whose images lie 10.3 Å apart. There, at one mean-value k-point, away from Γ, VASP relaxed 20 defect structures with PBEsol, and then, with r²SCAN, the best at each charge that the defect held. A relaxation stops, often at its first step in the second functional, once it is predicted to gain under 4 meV more in the first or 8 meV in the second, and that gain is counted. One that runs out of steps may have up to 50 meV left. The size correction (after Kumagai and Oba) uses a static permittivity of 9.7 to 14.3 by axis. Of two sites it is on the one that is lowest at a charge of +1, by 0.86 eV in PBEsol. Its other charges were started only there, and on another site its levels may differ.", "The level (+1/−1) takes more than one electron at once (negative U), and there the charge 0 lies 0.34 eV higher.", "At a charge of +1, it has 5 O at 1.77 to 2.07 Å, where B had 3 O at 1.35 to 1.40 Å, and lies 0.8 Å off the site, and 2 O atoms have moved 0.7 to 0.8 Å towards the defect's site. At a charge of −1, it has 3 O at 1.82 to 1.90 Å, where B had 3 O at 1.35 to 1.40 Å, and lies 0.8 Å off the site. At a charge of −3, it has 2 O at 1.86 to 1.94 Å, where B had 3 O at 1.35 to 1.40 Å (of which 1 O is now 2.96 Å away), and lies 1.0 Å off the site, and one O atom has moved 1.1 Å away from the defect's site.", "At a charge of 0 the defect can capture a hole from the valence-band top, which frees 3.63 eV. The atoms then move, by 5.6 amu^½ Å in mass-weighted distance, and give 2.27 eV to phonons, so the emission peaks at 1.36 eV. Of that relaxation, 0.40 eV is the correction for the cell's size, mostly for the ions' polarisation beyond it. The motion and its forces are only those within the cell. By the forces that set off that motion, the phonons' mean energy is 41 meV, and so the Huang–Rhys factor is 55. That makes the band 0.72 eV wide at half its height in the cold, and 0.89 eV at 300 K. The two states' parabolas cross 0.21 eV up, which is the classical barrier to capture without light. Any error in HSE06's gap passes into these energies. This capture is at the level (+1/0), 3.63 eV above the valence-band top and 3.33 eV below the conduction-band bottom. That isn't among the levels above, since the state at a charge of 0 misses being stable by 0.34 eV where it comes nearest. In that state, with one unpaired electron and 43% of the atoms' spin on one Ge, it has 3 O at 1.77 to 1.83 Å, where B had 3 O at 1.35 to 1.40 Å, and lies 0.7 Å off the site. Stiff modes rule the phonons' mean energy, so the Huang–Rhys factor is a lower bound. The hole is taken from its band's edge, though by this method it first traps itself in this crystal, by 1.06 eV, which would lower the zero-phonon line by as much. In our tests in GaN, this method's emission peaks were 0.15 to 0.9 eV too low.", "At a charge of −3, but for the move of the conduction-band bottom to HSE06's, electrons are bound hardly more deeply than in the perfect crystal, if at all, and may lie on the host. So that charge isn't counted. Whether a charge more negative than −1 is stable isn't known, since that turns on an energy that this method can't give.", "These numbers aren't settled, and are only for information. With the Fermi level at the valence-band top, the formation energy came out at 10.46 eV at a charge of −2 and 15.88 eV at −3. Counted from the valence-band top, the runs put the level (−1/−3) at 5.59 eV.", "O₂ is taken as no richer than at 1000 K and 1 bar, and all else is at 0 K. With the Fermi level less than 1.90 eV above the valence-band top, or less than 2.27 eV below the conduction-band bottom, its energy is below zero, so it would form until it had pushed the Fermi level back. The supercell's shape and volume were held, and the strain around this Ge reaches its images, so the formation energies may be too high or too low.", "Only the nearest neighbours are listed, so longer bonds may be left out. HSE06 often makes so wide a gap too narrow, by a few tenths of an eV or, in the widest, by over 2 eV, so levels may lie further from one edge or both than is given, and one just inside the true gap may be missed. The edges' error also passes into the formation energies of charged states, and of those with a shallow or localised carrier.", "The remaining notes are on the crystal's structure and ground state.", "The crystal's relaxation began in space group P1 with 20 atoms in the primitive cell, and ended within 0.03 Å of the higher symmetry of space group P-1.", "The crystal lies 10 meV per atom above another structure of this formula, one built by analogy with a form of GdBO₃, in space group C2/c."], "on_the_method": {"known_error": "Twenty donors' levels were 0.15 eV from measured ones on average, but the seven deeper than 0.1 eV were 0.4 off and the worst 1.4; formation energies were 0.5 eV off for Schottky and Frenkel pairs, nearly all in halides, and a like calculation of neutral oxygen vacancies was 0.8 eV off."}}, "run_times": {"this_property": ["Our DFT code, r²SCAN single point (20 atoms, 48 k-points): 20 s on 4 vCPUs (Intel Xeon).", "Our DFT code, HSE06 single point with band energies (20 atoms, 3×3×3 k-mesh, bands at 4 k-points): 2.5 min on 16 vCPUs (Intel Xeon).", "Our DFT code, r²SCAN single point with band energies (20 atoms, 100 k-points, bands at 4 k-points): 6 s on 16 vCPUs (AMD EPYC).", "Our DFT code, r²SCAN DFPT Γ-point phonons, permittivity and Born charges with their ground state (20 atoms, 48 k-points): 15 min on 16 vCPUs (AMD EPYC).", "pydefect, finite-size charge corrections, 24 runs: 2 to 4 s each on 4 vCPUs, summing to 64 s.", "Its runs, timed or not, include those on the perfect crystal, and any on an element, but not those behind its hull of competing phases."]}}